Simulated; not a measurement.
{"material": "Nb₅Si₃ on CdTe(001)", "family": "metallic compounds on III–V and II–VI semiconductors", "design": {"semiconductor": "CdTe", "face": "(001)", "contact": "Nb5Si3"}, "name": "Nb₅Si₃ on CdTe(001)", "semiconductor": "CdTe", "semiconductor_face": "(001)", "contact": "Nb5Si3", "contact_structure": "relaxed from COD 1528784", "contact_space_group": "I4/mcm", "spin": "none, so any magnetic order is left out", "terminating_element": null, "segregated_element": null, "method": "Periodic cells of alternating semiconductor and contact, each with two interfaces and its own orientation of the contact, which takes the strain. The learned potential PET-MAD chose each cell's endings and arrangement. Our DFT code then relaxed all but the semiconductor's middle in r²SCAN (PAW, 480 eV). A barrier joins r²SCAN's Fermi level to the bulk's HSE06 band edges through the electrostatic potential in that middle, with spin–orbit coupling in the valence edge. It and the interface energy are means of the cell's two interfaces. The interface energy is against the bulk semiconductor and the strained contact, whose strain energy is the learned potential's, at the chemical potentials given, which are in the middle of any range that is left free, and against the pure element for any added atoms. That with no reservoir has each cell at the potentials that favour it least, of those that the two crystals allow. A relaxation has settled once its forces are under 0.12 eV/Å and the next step promises under 0.03 eV, or once they are under 0.35 eV/Å and two steps have gained under 0.03 eV.", "check_against_measurements": {"summary": "This method failed its comparison with measurements on such contacts. Against 47 published barriers of cleanly laid contacts on III–V crystals, nearly all pure metals and two on an antimony-covered face, it was 0.30 eV off (root mean square), and 0.19 eV too low on average. The difference between two contacts on one crystal was 0.22 eV off, which is worse than the 0.17 eV of predicting none, though the difference between two semiconductors under one metal did beat that. These compounds, the ordered alloys and interface energies are unchecked. So these values are this method's, and aren't known to be a real contact's.", "properties": {}}, "notes": ["with one cell, the barrier is that of the arrangement found, and another search could give a different one", "every interface is clean and at 0 K; the search lets the outer 3 to 4 Å of each crystal mix, which for a reactive metal can take up most or all of the contact, as that may be only 11 Å thick", "the search is short and can miss the lowest arrangement, and the barriers have no image lowering or band bending", "the k-mesh is shifted to leave out the zone's centre, so states at a band's very edge aren't sampled; a negative barrier means that the Fermi level lies in the band, and its size is rough", "VASP supplied the band edges' small steps from the k-mesh to the true extrema, and the spin–orbit shift", "the comparison with measurements above has no II–VI crystal; in a separate one, electron barriers on ZnS, ZnTe and CdTe were nearly 0.4 eV too low"], "caution": "Some of these results are doubtful; see the notes after them.", "electron_barrier_eV": 0.43, "hole_barrier_eV": 0.82, "hse06_band_gap_eV": 1.24, "interface_energy_J_per_m2": 0.88, "interface_energy_with_no_reservoir_J_per_m2": 1.88, "values_are": "means over the cells", "cells_without_a_result": 0, "barrier_standard_error_eV": 0.14, "barrier_standard_error_is": "from the 0.14 eV by which such a contact's cells usually scatter", "chemical_potentials_against_the_elements_eV": {"Cd": -0.57, "Te": -0.57, "Nb": -0.59, "Si": -0.98}, "cells": [{"contact_face": "(001)", "contact_strains_percent": [-0.4, -0.4], "area_angstrom2": 43.0, "formula": "Cd14Nb30Si16Te20", "electron_barrier_eV": 0.43, "hole_barrier_eV": 0.82, "interface_energy_J_per_m2": 0.88, "k_mesh": [4, 4, 1], "largest_force_eV_per_angstrom": 0.07, "relaxation_settled": true, "thickest_mixed_layer_angstrom": 0.0, "contact_atoms": 46, "contact_atoms_over_3.6_angstrom_from_the_semiconductors": 34, "structure_from_the_learned_potential": {"lattice_angstrom": [[4.639, 4.639, 0.0], [-4.639, 4.639, 0.0], [-2.073, 2.037, 43.666]], "species": ["Si", "Si", "Si", "Si", "Nb", "Nb", "Nb", "Nb", "Nb", "Nb", "Te", "Te", "Te", "Te", "Cd", "Cd", "Te", "Te", "Cd", "Cd", "Te", "Te", "Cd", "Cd", "Te", "Te", "Cd", "Cd", "Te", "Te", "Cd", "Cd", "Te", "Te", "Cd", "Cd", "Te", "Te", "Cd", "Cd", "Te", "Te", "Te", "Te", "Nb", "Nb", "Nb", "Nb", "Nb", "Nb", "Si", "Si", "Si", "Si", "Nb", "Nb", "Nb", "Nb", "Si", "Si", "Nb", "Nb", "Nb", "Nb", "Nb", "Nb", "Si", "Si", "Si", "Si", "Nb", "Nb", "Nb", "Nb", "Si", "Si", "Nb", "Nb", "Nb", "Nb"], "cartesian_positions_angstrom": [[-2.316, 6.135, -15.876], [-2.315, 3.736, -15.865], [3.519, 4.925, -15.854], [1.128, 4.925, -15.852], [0.001, 2.613, -15.826], [0.007, 7.252, -15.827], [-0.839, 4.953, -14.13], [-3.791, 4.952, -14.131], [2.328, 6.419, -14.122], [2.327, 3.427, -14.1], [-0.036, 2.634, -12.779], [0.047, 7.271, -12.78], [2.322, 4.882, -11.536], [-2.317, 5.2, -11.388], [0.014, 4.535, -9.843], [-0.006, 9.168, -9.842], [0.006, 2.254, -8.2], [0.011, 6.893, -8.195], [-2.307, 2.327, -6.549], [2.328, 2.323, -6.554], [-2.32, 4.639, -4.92], [2.32, 4.639, -4.92], [4.639, 4.639, -3.28], [0.0, 4.639, -3.28], [0.0, 2.32, -1.64], [0.0, 6.959, -1.64], [2.32, 6.959, 0.0], [2.32, 2.32, 0.0], [-2.32, 4.639, 1.64], [2.32, 4.639, 1.64], [4.639, 4.639, 3.28], [0.0, 4.639, 3.28], [0.0, 2.32, 4.92], [0.0, 6.959, 4.92], [2.325, 6.958, 6.552], [2.329, 2.318, 6.547], [-2.384, 4.642, 8.196], [2.253, 4.636, 8.198], [-0.102, 4.634, 9.839], [4.538, 4.663, 9.838], [0.511, 6.967, 11.395], [0.211, 2.328, 11.536], [2.59, 4.603, 12.786], [-2.047, 4.685, 12.786], [-1.251, 2.326, 14.104], [1.738, 2.324, 14.127], [0.272, 8.435, 14.132], [0.274, 5.49, 14.136], [-2.068, 4.648, 15.827], [2.57, 4.641, 15.828], [0.244, 1.127, 15.858], [0.243, 3.518, 15.859], [-0.944, 6.964, 15.873], [1.455, 6.964, 15.883], [0.251, 8.51, 17.632], [0.251, 5.417, 17.631], [1.791, 2.327, 17.624], [-1.289, 2.326, 17.634], [-2.07, 4.648, 18.849], [2.569, 4.646, 18.85], [-1.295, 6.966, 20.055], [0.25, 0.78, 20.057], [1.797, 6.966, 20.057], [0.251, 3.872, 20.059], [-2.07, 4.646, 21.834], [2.569, 4.645, 21.834], [0.249, 8.155, 21.834], [-0.941, 2.326, 21.836], [1.44, 2.325, 21.835], [0.249, 5.774, 21.835], [0.252, 3.872, 23.611], [0.252, 0.78, 23.612], [1.795, 6.968, 23.612], [-1.295, 6.967, 23.612], [2.571, 4.648, 24.818], [-2.07, 4.648, 24.819], [-1.294, 2.329, 26.037], [0.251, 5.427, 26.036], [1.799, 2.328, 26.038], [0.252, 8.51, 26.046]]}, "structure_relaxed_in_r2scan": {"lattice_angstrom": [[4.639, 4.639, 0.0], [-4.639, 4.639, 0.0], [-2.076, 2.043, 43.692]], "species": ["Si", "Si", "Si", "Si", "Nb", "Nb", "Nb", "Nb", "Nb", "Nb", "Te", "Te", "Te", "Te", "Cd", "Cd", "Te", "Te", "Cd", "Cd", "Te", "Te", "Cd", "Cd", "Te", "Te", "Cd", "Cd", "Te", "Te", "Cd", "Cd", "Te", "Te", "Cd", "Cd", "Te", "Te", "Cd", "Cd", "Te", "Te", "Te", "Te", "Nb", "Nb", "Nb", "Nb", "Nb", "Nb", "Si", "Si", "Si", "Si", "Nb", "Nb", "Nb", "Nb", "Si", "Si", "Nb", "Nb", "Nb", "Nb", "Nb", "Nb", "Si", "Si", "Si", "Si", "Nb", "Nb", "Nb", "Nb", "Si", "Si", "Nb", "Nb", "Nb", "Nb"], "cartesian_positions_angstrom": [[-2.315, 6.125, -15.885], [-2.315, 3.724, -15.883], [3.522, 4.921, -15.878], [1.128, 4.921, -15.878], [0.003, 2.604, -15.854], [0.006, 7.242, -15.854], [-0.799, 4.93, -14.155], [-3.831, 4.93, -14.154], [2.323, 6.438, -14.137], [2.323, 3.404, -14.131], [-0.015, 2.613, -12.777], [0.023, 7.252, -12.776], [2.321, 4.889, -11.544], [-2.317, 5.075, -11.386], [0.034, 4.589, -9.824], [-0.03, 9.23, -9.824], [-0.0, 2.294, -8.177], [0.006, 6.933, -8.178], [-2.316, 2.328, -6.546], [2.323, 2.318, -6.548], [-2.32, 4.639, -4.92], [2.32, 4.639, -4.92], [4.639, 4.639, -3.28], [0.0, 4.639, -3.28], [0.0, 2.32, -1.64], [0.0, 6.959, -1.64], [2.32, 6.959, 0.0], [2.32, 2.32, 0.0], [-2.32, 4.639, 1.64], [2.32, 4.639, 1.64], [4.639, 4.639, 3.28], [0.0, 4.639, 3.28], [0.0, 2.32, 4.92], [0.0, 6.959, 4.92], [2.318, 6.96, 6.548], [2.328, 2.322, 6.546], [-2.357, 4.644, 8.176], [2.283, 4.639, 8.178], [-0.063, 4.614, 9.823], [4.577, 4.678, 9.823], [0.413, 6.964, 11.385], [0.216, 2.327, 11.544], [2.579, 4.622, 12.772], [-2.059, 4.666, 12.772], [-1.272, 2.324, 14.124], [1.762, 2.324, 14.134], [0.258, 8.48, 14.15], [0.258, 5.449, 14.15], [-2.071, 4.646, 15.847], [2.568, 4.643, 15.847], [0.246, 1.129, 15.874], [0.246, 3.522, 15.872], [-0.951, 6.964, 15.877], [1.45, 6.964, 15.88], [0.249, 8.503, 17.659], [0.249, 5.425, 17.658], [1.782, 2.327, 17.655], [-1.29, 2.327, 17.657], [-2.072, 4.646, 18.861], [2.568, 4.645, 18.861], [-1.292, 6.964, 20.062], [0.247, 0.785, 20.065], [1.79, 6.964, 20.064], [0.247, 3.868, 20.064], [-2.071, 4.646, 21.841], [2.568, 4.646, 21.841], [0.249, 8.164, 21.842], [-0.95, 2.326, 21.842], [1.447, 2.327, 21.842], [0.249, 5.767, 21.842], [0.248, 3.868, 23.62], [0.248, 0.786, 23.622], [1.79, 6.965, 23.62], [-1.293, 6.965, 23.619], [2.569, 4.645, 24.823], [-2.071, 4.646, 24.823], [-1.291, 2.328, 26.027], [0.25, 5.428, 26.028], [1.787, 2.328, 26.026], [0.25, 8.5, 26.03]]}}], "notes_on_the_results": {"notes": ["in cell 1 the two interfaces together are rich in the semiconductor's anions, as the search could choose among a face's endings and add atoms; a real contact with fewer to draw on could have another barrier", "the search could add or remove atoms at the chemical potentials given, as if from a reservoir, and the interface energy includes what that gained; had the two crystals been their only source, with pure elements left over, the same cells would give 1.88 J/m², or less if those elements reacted in turn", "the calculated gap is 0.2 to 0.4 eV narrower than the measured one"]}, "run_times": ["structure search with the learned potential PET-MAD (80 atoms): 344 s on 16 vCPUs (Intel Xeon).", "r²SCAN relaxation in our DFT code (80 atoms): 56 s on 16 vCPUs (AMD EPYC).", "r²SCAN single point in our DFT code (80 atoms): 212 s on 16 vCPUs (AMD EPYC)."]}